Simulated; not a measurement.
{"formula": "Ag3Zn", "space_group": "P4/mmm", "property": "optical response and colour of a metal", "method": {"name": "r²SCAN", "program": "dft", "known_error": "In our tests on 21 metals, its reflectance near 633 nm missed the measured one by 4 percentage points in the median, but by 19 to 28 in copper, TiN and AuAl₂, and in an earlier test by 38 in VN."}, "notes": ["The spectrum is that of independent particles, without local fields or spin–orbit coupling. The free electrons' damping isn't calculated, but taken as 0.1 eV. The transitions between bands are smeared by 0.1 eV, and their lifetimes, which would smooth peaks and dips, are left out.", "A reflectance is a flat surface's at normal incidence, and the colour is that of its mirror reflection in daylight. They and ε are means over polarisations. The film is free-standing and has that mean ε, and the sunlight is AM1.5G. The sphere is far smaller than the wavelength, and a value for a range is a mean over photon energy.", "r²SCAN puts the filled d bands of Ag too high, so any transitions from them begin too low, in a true metal by some tenths of an eV.", "The lowest plasmon is taken as the first energy at which ε₁ rises through zero with an ε₂ under 2, or under 5 if that zero is sharp."], "structure": {"cell": {"a": 2.917, "c": 7.715}, "sites": [["Ag", "1a", 0, 0, 0], ["Ag", "2h", 0.5, 0.5, 0.2657], ["Zn", "1b", 0, 0, 0.5]], "relaxed_in": "r²SCAN", "starting_structure": "a calculated one from the Alexandria database"}, "values": {"unscreened_plasma_energy_of_free_electrons_eV": 8.89, "polarisation_of_plasmon_and_onset": "none, as they are those of the mean ε", "lowest_plasmon_eV": null, "interband_onset_eV": null, "reflectance_percent": {"450 nm": 71, "550 nm": 93, "633 nm": 94, "650 nm": 94}, "permittivity_at_633_nm": {"ε1": -21, "ε2": 3.2}, "interband_ε2": {"0.5 eV": 24, "0.75 eV": 19, "1 eV": 20, "1.25 eV": 10, "1.5 eV": 7.5, "2 eV": 2.0, "3 eV": 4.1, "5 eV": 3.6}, "plasmonic_quality_−ε1/ε2_at_633_nm": 6.5, "colour_CIELAB": {"L*": 97, "a*": -6, "b*": 14, "C*": 15}, "sunlight_absorbed_by_an_opaque_piece_percent": 11, "daylight_through_a_10_nm_film_percent": 49, "width_of_hyperbolic_range_eV": 0.0, "absorption_of_a_small_sphere_in_water_um2_per_um3": {"400 to 700 nm": 31, "700 to 1350 nm": 0.89}, "mean_interband_ε2_from_800_to_2500_nm": 15}, "ground_state": {"method": "r²SCAN", "program": "dft", "energy_above_hull_meV_per_atom": 11, "magnetic_order": "none"}, "notes_on_the_results": {"notes": ["The mean ε₁ first rises through zero at 7.11 eV, but with an ε₂ of 2.2 that is too damped to count as a plasmon. With such a loss a zero counts only if its width is under a fifth of its energy, and this one's width is more than that energy. The mean ε has no plasmon up to 23 eV. By axis, the lowest plasmons are: none under 8 eV (a zero at 6.90 eV is too damped) across c and 7.34 eV along c.", "Up to 8 eV, the mean ε₂ of the transitions between bands has a local peak of 4.9 at 4.0 eV. It is already over 1 at 0.3 eV, the lowest energy that is looked at, so no onset is given.", "At 633 nm, depending on the polarisation, it reflects 95% across c and 92% along c, a contrast of 3 points.", "Between 0.5 and 5 eV, a small sphere of it in water absorbs with its most prominent peak at 2.78 eV, where its cross-section for each volume is 94 μm² per μm³ and ε is −4.5 + 2.7i for the polarisation that absorbs most. The sphere's plasmon needs ε₁ near −3.5 and a small ε₂.", "From 6.90 eV to 7.33 eV, ε₁ is negative for one polarisation and positive for another. But to count as hyperbolic it has to be larger in size than ε₂ in both, and no such range is 0.05 eV wide. Within that stretch it comes nearest at 7.19 eV, where ε is 0.13 + 2.2i across c and −0.12 + 2.0i along c."]}, "run_times": {"this_property": ["r²SCAN single point with independent-particle optics (4 atoms, 968 k-points, 484-point k-mesh for the optics, 57 bands, k·p interpolation between the k-points): 37 s on 4 vCPUs (Intel Xeon)."]}}